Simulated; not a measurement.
{"formula": "Ni6Pt2Ge", "space_group": "C2/m", "property": "orbital make-up of the electronic states", "method": {"name": "r²SCAN, with Löwdin's projections of the states", "program": "our DFT code", "known_error": "In our tests on 61 crystals, our DFT code and VASP agreed within 0.05 eV on a centre and 1 point on a share nine times in ten, but another choice of orbitals often changes a share by 10 to 60% of itself, and typically moves a centre by 0.1 eV, or by 0.3 for an early metal's d and 0.7 for a metal's p."}, "notes": ["Our DFT code projects the states on free atoms' orbitals, made orthogonal by Löwdin's method, and our own script averages over energy, so counts and shares are approximate.", "A shell's centre is the mean energy of the middle 80% of its filled states, over all its element's atoms, and its marks are the means around their 10% and 90% points. Its count includes its share of the bonds, so a formally empty shell has one too.", "Energies are from the Fermi level, and states are counted down to −12 eV, or −17 for Ge 4s and Ge 4p. A shell may have gaps between its marks, so its centre is a mean and needn't be a level. Weight in a distant band can pull a mark far out, and the centre too.", "Densities of states are of both spins, and are converged to about 5%, except beside narrow peaks and in dips. Those at the Fermi level are averaged over about 0.1 eV, so beside a steep edge they take in its tail.", "The rest of the states lies in shells that aren't named, such as most elements' outer s, or in no orbital, as between the atoms. Most metals' empty p shells aren't projected on, so their neighbours' counts and shares take in part of that weight.", "These states are calculated without spin–orbit coupling, which would split Pt 5d.", "The remaining notes are on the crystal's structure and ground state.", "r²SCAN can give a metal moments that are too large, or that the real one lacks, and can choose the wrong order."], "values": {"filled_shells": {"Ni 3d": {"electrons_per_atom": 8.8, "centre_eV": -2.07, "lower_mark_eV": -4.1, "upper_mark_eV": -0.7}, "Pt 5d": {"electrons_per_atom": 9.0, "centre_eV": -3.81, "lower_mark_eV": -6.1, "upper_mark_eV": -0.9}, "Ge 4s": {"electrons_per_atom": 1.4, "centre_eV": -9.99, "lower_mark_eV": -12.5, "upper_mark_eV": -4.1}, "Ge 4p": {"electrons_per_atom": 3.1, "centre_eV": -5.13, "lower_mark_eV": -8.6, "upper_mark_eV": -2.0}}, "states_at_the_fermi_level_per_eV_per_atom": 0.9, "mean_states_per_eV_per_atom_in_ranges_from_the_fermi_level": {"−1.5 to 0 eV": 1.74, "−0.3 to 0 eV": 0.9, "0 to 0.3 eV": 0.91, "0 to 1.5 eV": 0.56}, "shares_at_the_fermi_level_percent": {"Ni 3d": 76, "Pt 5d": 14, "Ge 4p": 3, "Ge 4s": 1, "the rest": 7}, "states_at_the_fermi_level_per_eV_per_atom_of_its_element": {"Ni 3d": 1.02, "Pt 5d": 0.57, "Ge 4s": 0.068, "Ge 4p": 0.21}}, "structure": {"cell": {"a": 10.806, "b": 2.677, "c": 7.72, "beta": 104.57}, "sites": [["Ni", "4i", -0.0004, 0, 0.6849], ["Ni", "4i", 0.3331, 0, 0.1036], ["Ni", "4i", 0.3362, 0, 0.7886], ["Pt", "4i", 0.3415, 0, 0.4406], ["Ge", "2a", 0, 0, 0]], "relaxed_in": "r²SCAN", "starting_structure": "a calculated one from the Alexandria database"}, "ground_state": {"method": "r²SCAN", "program": "our DFT code", "energy_above_hull_meV_per_atom": 82, "magnetic_order": "ferromagnetic"}, "notes_on_the_results": {"notes": ["Within 1.5 eV of the Fermi level the density of states, per eV and atom and averaged over about 0.1 eV, is highest (2.53) at −1.30 eV. Within 1.5 eV of the Fermi level it is lowest (0.29) at the upper end of that range."]}, "run_times": {"this_property": ["Our DFT code, r²SCAN single point with density of states (9 atoms, 980 k-points, 5,625-point k-mesh for the density of states, spin-polarised): 4.7 min on 16 vCPUs (Intel Xeon)."]}}